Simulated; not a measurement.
{"formula": "Sr3Sn2Ge2", "space_group": "Immm", "property": "Mössbauer parameters", "of": {"nucleus": "119Sn"}, "method": {"name": "r²SCAN", "program": "dft", "known_error": "In our tests its isomer shifts missed 27 measured ones by 0.12 mm/s on average, and its splittings were typically a quarter off, and too large for tin(II)."}, "notes": ["The parameters are for atoms at rest. Velocities are for the γ ray of 23.87 keV. The splitting has the sign of eQVzz, for the excited level's tabulated quadrupole moment Q of −132 mb (Stone, IAEA, INDC(NDS)-0833, 2021).", "The isomer shift is against CaSnO₃ or SnO₂, from the density at the nucleus by a straight line that is fitted to the measured shifts of 27 sites. How well it ranks similar crystals hasn't been tested.", "Spin–orbit coupling is left out, which can move the gradients at and beside Sn. In our tests it moved some heavy elements' by next to nothing, and Bi's in Bi₂Se₃ by over half."], "values": {"sites": {"Sn": {"isomer_shift_mm_per_s": 2.03, "quadrupole_splitting_mm_per_s": 1.58, "Vzz_1e21_V_per_m2": -19.0, "asymmetry": 0.17, "Vzz_axis": "along b"}}}, "structure": {"cell": {"a": 4.447, "b": 4.91, "c": 19.744}, "sites": [["Sr", "2a", 0, 0, 0], ["Sr", "4j", 0.5, 0, 0.179], ["Sn", "4j", 0.5, 0, 0.3539], ["Ge", "4i", 0, 0, 0.4351]], "relaxed_in": "r²SCAN", "starting_structure": "a calculated one from the Alexandria database"}, "ground_state": {"method": "r²SCAN", "program": "dft", "energy_above_hull_meV_per_atom": 73, "magnetic_order": "none"}, "notes_on_the_results": {"notes": ["By Löwdin's projections, Sn's valence shell holds 1.32 s and 2.88 p electrons, of which the p orbital along the axis of Vzz holds 1.16 electrons, and the two across it 0.86 each on average. These counts move charge from anions to cations, so they compare only between sites with like neighbours, and to about 0.03 electron. In our tests such counts followed large changes of a gradient, but not always those of about 10%. In a few test crystals an s electron was worth about +3.6 mm/s of shift, and a p electron −0.4."]}, "run_times": {"this_property": ["r²SCAN single point with electric field gradients, 2 runs (7 atoms): 13 s (1,125 k-points) and 14 s (1,944 k-points) on 16 vCPUs (AMD EPYC).", "r²SCAN single point (7 atoms, 480 k-points): 28 s on 4 vCPUs (AMD EPYC).", "Together these used 9.1 vCPU-minutes."]}}